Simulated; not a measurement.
{"formula": "NiF2", "space_group": "P4_2/mnm", "property": "relaxed structure and ground state", "method": {"name": "RPBE", "program": "dft", "in_general": "The crystal is relaxed with density functional theory in a plane-wave PAW code, using RPBE, a GGA functional, with spin. DFT starts from a learned potential's guess (PET-MAD or PET-OMat) where that lies near the starting structure, and from the starting structure too where the guess goes far. A few collinear magnetic orders are tried wherever a moment survives, and the relaxation keeps the starting symmetry unless such an order lowers it. All this is at 0 K, for perfectly ordered crystals, without zero-point energy, spin–orbit coupling, a Hubbard U or long-range dispersion forces."}, "values": {"volume_Å3_per_atom": 12.09, "density_g_per_cm3": 4.43, "formation_energy_eV_per_atom": -1.651, "band_gap_eV": 1.42, "least_direct_gap_eV": 1.46, "magnetic_order": "antiferromagnetic", "net_spin_moment_μB_per_formula_unit": 0.0, "largest_atomic_spin_moment_μB": 1.64}, "structure": {"cell": {"a": 4.809, "c": 3.137}, "sites": [["Ni", "2a", 0, 0, 0], ["F", "4f", 0.3041, 0.3041, 0]], "relaxed_in": "RPBE", "starting_structure": "a measured one from the Crystallography Open Database", "before_relaxation": {"space_group": "P4_2/mnm", "cell": {"a": 4.65, "c": 3.084}, "sites": [["Ni", "2a", 0, 0, 0], ["F", "4f", 0.3036, 0.3036, 0]]}}, "measured": ["Measured at an unlisted temperature: a = 4.650 Å and c = 3.084 Å (Costa et al., Acta Crystallographica B, 1993; COD 2100985). The relaxed volume is 8.8% larger. In the measured cell, the relaxed fractional coordinates put every atom within 0.01 Å of its measured place."], "notes_on_the_results": {"notes": ["Relaxed NiF₂: space group P4_2/mnm, 6 atoms in the primitive cell, 12.09 Å³ per atom, 4.43 g/cm³", "Neighbours: Ni has 6 F (4 at 2.06 and 2 at 2.07 Å) [NiF₆ octahedron, angles 81 to 99°]. F has 3 Ni (2 at 2.06 and 1 at 2.07 Å). The shortest Ni–Ni distance is 3.14 Å.", "Formation energy: −1.651 eV per atom, from ferromagnetic fcc Ni (space group Fm-3m) and F₂ molecules.", "Magnetism: antiferromagnetic, with no net moment. Spins are parallel out to 3.14 Å, and opposed in all of the Ni–Ni pairs at 3.75 Å and in none at 4.81 Å. The spins form alternating (100) layers, 2.4 Å apart. The moments within atomic spheres, whose radii are about 0.4 of each atom's shortest bond and so grow with it, are Ni ±1.64, F ±0.04 μB.", "This is the lowest state found from ten collinear starts. On the structure relaxed from parallel spins, rougher runs with fewer k-points give the states these energies in meV per Ni, by the share of Ni–Ni pairs that are opposed: this order (none at 3.16 Å, all at 3.75 Å and none at 4.80 Å), −48; half at 3.16 Å, 3/4 at 3.75 Å and none at 4.80 Å, −40; all at 3.16 Å, half at 3.75 Å and half at 4.80 Å, −32; all at 3.16 Å, half at 3.75 Å and none at 4.80 Å, −31; parallel, 0. With each relaxed and with the full k-points, this state lies 49 meV per Ni below parallel spins. The list leaves out further states, from −30 up.", "Band gap (RPBE): 1.42 eV, indirect, from Γ to M. The least direct gap is 1.46 eV, at M."]}, "run_times": {"this_calculation": ["RPBE single point, 17 runs: from 1 s (6 atoms, 160 k-points, light settings) to 14 s (24 atoms, 50 k-points, spin-polarised, light settings) on 4 vCPUs, summing to 93 s.", "RPBE relaxation, 2 runs (6 atoms, spin-polarised): 24 s (504 k-points, 4 steps) and 29 s (300 k-points, 7 steps) on 4 vCPUs (AMD EPYC).", "RPBE single point with band energies, 2 runs (6 atoms, 504 k-points, spin-polarised): 10 s (bands at 15 k-points) and 13 s (bands at 141 k-points) on 4 vCPUs (AMD EPYC).", "Together these used 11 vCPU-minutes."]}}